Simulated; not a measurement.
{"formula": "Na2Tl3I3Br2", "space_group": "I4/mmm", "property": "spin–orbit splittings at the band edges", "method": {"name": "r²SCAN with spin–orbit coupling", "program": "dft", "known_error": "In our tests on 11 semiconductors with no atom heavier than tellurium, r²SCAN's split-off energies were typically 5% under the measured ones (in Carrier and Wei, arXiv:cond-mat/0403409), while its gaps are usually too narrow, and its spin splittings have had only one test against measurement (Sakano et al., arXiv:1205.3005)."}, "notes": ["The bands, and so the gap, were made self-consistent with spin–orbit coupling, with no atom moved.", "The crystal has an inversion, which with time reversal keeps every level twofold, so no band's spins are split.", "Coordinates of k are in the reciprocal axes of the conventional cell.", "The remaining notes are on the crystal's structure and ground state.", "Without spin–orbit coupling, the gap in r²SCAN+rVV10 of a halide of Tl or Pb is typically about 10% too narrow.", "With spin–orbit coupling a gap in r²SCAN+rVV10 is usually too narrow, so it needn't be nearer the real one than the gap without."], "values": {"r²SCAN_gap_without_the_coupling_eV": 2.62, "r²SCAN_gap_with_the_coupling_eV": 2.25, "valence_top_at": "zone-boundary point k = (0.5, 0, 0.5)", "conduction_bottom_at": "zone-boundary point k = (0.5, 0, 0.5)", "valence_spin_splitting_meV": 0, "valence_spin_splitting_coefficient_α_eV_Å": 0, "conduction_spin_splitting_meV": 0, "conduction_spin_splitting_coefficient_α_eV_Å": 0}, "structure": {"cell": {"a": 5.011, "c": 31.318}, "sites": [["Na", "4d", 0, 0.5, 0.25], ["Tl", "2a", 0, 0, 0], ["Tl", "4e", 0, 0, 0.3927], ["I", "2b", 0, 0, 0.5], ["I", "4e", 0, 0, 0.1142], ["Br", "4e", 0, 0, 0.2877]], "relaxed_in": "r²SCAN+rVV10", "starting_structure": "a calculated one from the Alexandria database"}, "ground_state": {"method": "r²SCAN+rVV10", "program": "dft", "energy_above_hull_meV_per_atom": 104, "magnetic_order": "none"}, "notes_on_the_results": {"notes": ["Without the coupling, neither edge is a threefold level that lies clear of the other bands, so no split-off energy is given."]}, "run_times": {"this_property": ["r²SCAN single point, 2 runs (10 atoms): 6 s (25 k-points) and 13 s (128 k-points) on 4 vCPUs (Intel Xeon).", "r²SCAN single point with band energies, 2 runs (10 atoms, 25 k-points): 14 s (bands at 13 k-points) and 15 s (bands at 29 k-points) on 4 vCPUs (Intel Xeon).", "r²SCAN+SOC single point with band energies (10 atoms, 25 k-points, with a search for the band edges over many further k-points): 21 s on 16 vCPUs (Intel Xeon).", "Together these used 8.8 vCPU-minutes."]}}